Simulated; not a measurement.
{"formula": "Ca2AgAuBi2", "space_group": "Pm", "property": "Mössbauer parameters", "of": {"nucleus": "197Au"}, "method": {"name": "r²SCAN+rVV10", "program": "dft", "known_error": "Those of linear gold(I) were 11 to 38% too small, and those of square-planar gold(III) up to 1.9 mm/s off, most of all where the measured one is near zero."}, "notes": ["Spin–orbit coupling is left out, which can move the gradients at and beside Au and Bi. In our tests it moved some heavy elements' by next to nothing, and Bi's in Bi₂Se₃ by over half.", "Where the asymmetry is near 1, the signs and Vzz's axis say little.", "The line was fitted to shifts from −1.47 to +2.45 mm/s, so one outside that range may be further off."], "caution": "The crystal's structure or ground state is in some doubt; see the notes after the results.", "values": {"sites": {"Au1": {"isomer_shift_mm_per_s": null, "quadrupole_splitting_mm_per_s": 0.05, "Vzz_1e21_V_per_m2": 0.43, "asymmetry": 0.78, "Vzz_axis": "along c (along its bonds to Bi and Ca)"}, "Au2": {"isomer_shift_mm_per_s": null, "quadrupole_splitting_mm_per_s": -0.1, "Vzz_1e21_V_per_m2": -0.96, "asymmetry": 0.31, "Vzz_axis": "along its bonds to Bi and Ca"}, "Au3": {"isomer_shift_mm_per_s": null, "quadrupole_splitting_mm_per_s": 0.07, "Vzz_1e21_V_per_m2": 0.63, "asymmetry": 0.23, "Vzz_axis": "along its bonds to Bi and Ca"}, "Au4": {"isomer_shift_mm_per_s": null, "quadrupole_splitting_mm_per_s": -0.02, "Vzz_1e21_V_per_m2": -0.158, "asymmetry": 0.95, "Vzz_axis": "along a"}}}, "structure": {"cell": {"a": 8.425, "b": 4.862, "c": 16.125, "beta": 100.03}, "sites": [["Ca", "1a", 0, 0, 0], ["Ca", "1a", 0.2477, 0, 0.7498], ["Ca", "1a", 0.4959, 0, 0.4986], ["Ca", "1a", 0.7493, 0, 0.2499], ["Ca", "1b", 0.0051, 0.5, 0.5028], ["Ca", "1b", 0.2524, 0.5, 0.252], ["Ca", "1b", 0.5013, 0.5, 0.9994], ["Ca", "1b", 0.7543, 0.5, 0.7513], ["Ag", "1a", 0.0636, 0, 0.1881], ["Ag", "1a", 0.563, 0, 0.6878], ["Ag", "1a", 0.8134, 0, 0.4387], ["Ag", "1b", 0.5625, 0.5, 0.1873], ["Au", "1a", 0.3121, 0, 0.9365], ["Au", "1b", 0.0639, 0.5, 0.6892], ["Au", "1b", 0.3121, 0.5, 0.4381], ["Au", "1b", 0.8138, 0.5, 0.9371], ["Bi", "1a", 0.1236, 0, 0.3752], ["Bi", "1a", 0.3753, 0, 0.1254], ["Bi", "1a", 0.6252, 0, 0.8749], ["Bi", "1a", 0.8744, 0, 0.6255], ["Bi", "1b", 0.1264, 0.5, 0.8759], ["Bi", "1b", 0.3775, 0.5, 0.6263], ["Bi", "1b", 0.6273, 0.5, 0.3756], ["Bi", "1b", 0.8762, 0.5, 0.126]], "relaxed_in": "r²SCAN+rVV10", "starting_structure": "a calculated one from the Open Quantum Materials Database"}, "ground_state": {"method": "r²SCAN+rVV10", "program": "dft", "energy_above_hull_meV_per_atom": 18, "magnetic_order": "none"}, "notes_on_the_results": {"notes": ["The parameters are for atoms at rest. Velocities are for the γ ray of 77.3 keV. The splitting has the sign of eQVzz, for the ground level's tabulated quadrupole moment Q of +547 mb (Stone, IAEA, INDC(NDS)-0833, 2021). A site's number counts its element's sites in the structure's order.", "At Au1 the isomer shift comes out as +3.28 mm/s.", "At Au2 the isomer shift comes out as +3.31 mm/s.", "At Au3 the isomer shift comes out as +3.28 mm/s.", "At Au4 the isomer shift comes out as +3.33 mm/s.", "By Löwdin's projections in the DFT code, Au1's d orbitals hold 9.68 electrons, and dxy + dx²−y² − (dxz + dyz)/2 − dz² is 0.00, with z along the axis of Vzz; Au2's d orbitals hold 9.68 electrons, and dxy + dx²−y² − (dxz + dyz)/2 − dz² is 0.00, with z along the axis of Vzz; Au3's d orbitals hold 9.68 electrons, and dxy + dx²−y² − (dxz + dyz)/2 − dz² is 0.00, with z along the axis of Vzz. These counts move charge from anions to cations, so they compare only between sites with like neighbours, and to about 0.03 electron. A positive imbalance makes Vzz more positive, but uneven p orbitals, which aren't counted, often outweigh it.", "The isomer shift is against a source in Pt, from the density at the nucleus by a straight line that is fitted to the measured shifts of 12 sites. It misses those by nearly a fifth of their range, so the shift isn't given as a value.", "The remaining notes are on the crystal's structure and ground state.", "The ground state's bands, in r²SCAN+rVV10, touch or overlap only slightly, and that functional can close a real gap.", "Spin–orbit coupling takes the ground state's density of states at the Fermi level from 0.03 to 0.08 per eV per atom."]}, "run_times": {"this_property": ["r²SCAN+rVV10 single point with electric field gradients (24 atoms, 288 k-points): 87 s on 16 vCPUs (Intel Xeon).", "r²SCAN+rVV10 single point with electric field gradients on a coarser k-mesh as a check (24 atoms, 144 k-points): 1.7 min on 16 vCPUs (Intel Xeon).", "r²SCAN+rVV10 single point (24 atoms, 144 k-points): 2.3 min on 16 vCPUs (Intel Xeon).", "Together these used 86 vCPU-minutes."]}}